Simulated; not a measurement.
{"formula": "EuCu2SiS4", "space_group": "I-42m", "property": "magnetic ordering temperature, exchange couplings and magnons", "method": {"name": "r²SCAN+U (U = 5.4 eV on Eu) linear response, with a classical Monte Carlo", "program": "The DFT code and UppASD 6.0.2", "known_error": "It gave 0.5 to 2.9 times the measured one, and came within a quarter for none."}, "notes": ["These values belong to the calculated collinear order, which may well not be the real one, and another order would have others.", "The spins are turned slightly, with all the electrons free to relax, and the energy is mapped on E = −Σ J e·e over pairs of unit vectors, so a positive J favours parallel spins.", "The model leaves out anisotropy, which can hold a collinear order against a small gain.", "The Curie–Weiss temperature is much rougher than an ordering temperature, and can have the wrong sign where couplings compete.", "A coupling's neighbours are the number of such pairs that an atom of its first site has, on average.", "With the same couplings, quantum spins S would have mean-field and Curie–Weiss temperatures (S + 1)/S times as large as these classical ones.", "The model leaves out the spins' dipolar energy, which matters where they order at a few kelvin.", "With a U the couplings and magnons may still be too strong. Classical spins order too low, which can hide that in the temperature.", "The remaining notes are on the crystal's structure and ground state.", "r²SCAN can make the volume of a compound of divalent Eu 5% too small.", "r²SCAN puts europium's filled 4f states too high, so the real gap may be much wider than r²SCAN's.", "r²SCAN can choose the wrong magnetic order, or give one to a crystal that really has none."], "caution": "Some of these results are doubtful; see the notes after them.", "values": {"curie_temperature_K": null, "mean_field_temperature_K": null, "curie_weiss_temperature_K": -4.1, "model_keeps_the_order": false, "magnon_bandwidth_meV": null, "mean_spins_with_what_they_induce_μB": {"Eu": 7.0}, "chief_couplings": [{"pair": "Eu–Eu", "distance_Å": 5.96, "neighbours": 8, "J_meV": -0.09}, {"pair": "Eu–Eu", "distance_Å": 8.76, "neighbours": 4, "J_meV": -0.08}]}, "structure": {"cell": {"a": 6.195, "c": 8.073}, "sites": [["Eu", "2a", 0, 0, 0], ["Cu", "4d", 0, 0.5, 0.25], ["Si", "2b", 0, 0, 0.5], ["S", "8i", 0.1968, 0.1968, 0.3461]], "relaxed_in": "r²SCAN", "starting_structure": "a calculated one from the Alexandria database"}, "ground_state": {"method": "r²SCAN", "program": "dft", "energy_above_hull_meV_per_atom": 28, "magnetic_order": "ferromagnetic", "kind_of_order_is_decided_in_this_method": false}, "notes_on_the_results": {"notes": ["Europium's couplings are weak, so they can be sensitive to the PAW data, to the U, and to the orbitals on which that acts, which here are orthogonalised pseudo-atomic ones.", "In this calculation it is an insulator.", "All of one atom's couplings add up to: Eu −1.05 meV. The model fades them out between 7 and 14 Å, and each sum is of the faded ones, though the chief couplings are given whole.", "Cooled in UppASD, the model ends in a spiral with a period of about 8.5 Å, 0.78 meV per spin below this order. In that state the Eu–Eu pairs at 5.96 Å that are parallel in this order have a mean cosine of −0.65, and the Eu–Eu pairs at 8.76 Å that are parallel in this order have a mean cosine of −0.14.", "In a classical Monte Carlo (UppASD) the cooled state orders at 1.0 K, against 1.9 K in mean field. Since that state isn't the collinear order that was calculated, neither of its temperatures is given as a value. Couplings from small turns may not hold so far from the calculated order, so they suggest only that turning some spins would lower it.", "The response is on a k-mesh of 125 points, with a smearing of 0.05 eV.", "The remaining notes are on the crystal's structure and ground state.", "The magnetic order is undecided, since the lowest states are too close to rank with confidence.", "The gap depends on the order: in r²SCAN and on the same k-points, another state, with opposed spins and no net moment, has a gap that is 0.08 eV wider."]}, "run_times": {"this_property": ["r²SCAN+U single point (8 atoms, 5×5×5 k-mesh, spin-polarised, light settings): 14 s on 4 vCPUs (Intel Xeon).", "r²SCAN+U single point with exchange couplings (8 atoms, 5×5×5 k-mesh, spin-polarised): 3.9 min on 4 vCPUs (Intel Xeon).", "UppASD, classical Heisenberg Monte Carlo temperature scan with the model's ground state (1 spin and 39 couplings per cell, supercells of some thousands of spins): 6.9 min on 2 vCPUs (Intel Xeon).", "Together these used 31 vCPU-minutes."]}}